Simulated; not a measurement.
{"formula": "RhIrBr6", "space_group": "C2", "property": "Mössbauer parameters", "of": {"nucleus": "193Ir"}, "method": {"name": "r²SCAN+rVV10", "program": "dft", "known_error": "These runs use's own PAW data, which differ from the ground state's."}, "notes": ["Spin–orbit coupling is left out, which can move the gradients at and beside Ir. In our tests it moved some heavy elements' by next to nothing, and Bi's in Bi₂Se₃ by over half.", "The remaining notes are on the crystal's structure and ground state.", "In our tests on compounds of Rh, Ir, Pd, Pt or Au with oxygen or a halogen, the gap in r²SCAN+rVV10 was typically 30 to 50% narrower than HSE06's, which may itself be too wide."], "values": {"sites": {"Ir": {"isomer_shift_mm_per_s": -1.69, "quadrupole_splitting_mm_per_s": 0.44, "Vzz_1e21_V_per_m2": 2.84, "asymmetry": 0.02, "Vzz_axis": "at 55° to its shortest bond (to Br)"}}}, "structure": {"cell": {"a": 6.321, "b": 10.953, "c": 6.327, "beta": 108.29}, "sites": [["Rh", "2a", 0, 0, 0], ["Ir", "2a", 0, 0.3332, 0], ["Br", "4c", 0.2235, 0.1667, 0.2342], ["Br", "4c", 0.2471, 0.492, 0.2321], ["Br", "4c", 0.2473, 0.8412, 0.2321]], "relaxed_in": "r²SCAN+rVV10", "starting_structure": "a calculated one from the Open Quantum Materials Database"}, "ground_state": {"method": "r²SCAN+rVV10", "program": "dft", "energy_above_hull_meV_per_atom": 0, "magnetic_order": "none"}, "notes_on_the_results": {"notes": ["The parameters are for atoms at rest. Velocities are for the γ ray of 73 keV. The splitting has the sign of eQVzz, for the ground level's tabulated quadrupole moment Q of +751 mb (Stone, IAEA, INDC(NDS)-0833, 2021).", "By Löwdin's projections in the DFT code, Ir's d orbitals hold 7.80 electrons, and dxy + dx²−y² − (dxz + dyz)/2 − dz² is 0.00, with z along the axis of Vzz. These counts move charge from anions to cations, so they compare only between sites with like neighbours, and to about 0.03 electron. A positive imbalance makes Vzz more positive, but uneven p orbitals, which aren't counted, often outweigh it.", "The isomer shift is against Ir metal, from the density at the nucleus by a straight line that is fitted to the measured shifts of 7 sites. So few sites make the known error itself unsure, and five of them are complex ions, which we calculated in salts of our own choice."]}, "run_times": {"this_property": ["r²SCAN+rVV10 single point with electric field gradients (8 atoms, 192 k-points): 33 s on 4 vCPUs (Intel Xeon).", "r²SCAN+rVV10 single point (8 atoms, 192 k-points): 68 s on 4 vCPUs (Intel Xeon).", "Together these used 6.7 vCPU-minutes."]}}